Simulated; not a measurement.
{"formula": "Tl2PbTa2O7", "space_group": "I4/mmm", "property": "Bader charges", "method": {"name": "r²SCAN, with Bader's analysis of the density", "program": "our DFT code", "known_error": "In our tests on over 100 crystals, our DFT code's and VASP's mean charges of an element differed by 0.01 e in the median, and by about 0.3 e at most, in perchlorates, where our DFT code's match a calculation with all the electrons."}, "notes": ["Sites are numbered by element in the order of the structure's list, and are given only where an element's atoms differ by 0.05 e or more.", "A Bader charge is not an oxidation state: in a salt it's usually smaller, and in an alloy it also counts how the atoms share the space.", "Our own script averages the atoms' charges, and gives any maximum of the density on a bond between two like atoms of a non-metal or metalloid to those atoms.", "The values leave out spin–orbit coupling.", "The remaining notes are on the crystal's structure and ground state.", "The gap in r²SCAN is typically 20 to 30% too narrow, by our tests."], "structure": {"cell": {"a": 3.977, "c": 23.219}, "sites": [["Tl", "4e", 0, 0, 0.1951], ["Pb", "2a", 0, 0, 0], ["Ta", "4e", 0, 0, 0.4081], ["O", "2b", 0, 0, 0.5], ["O", "4e", 0, 0, 0.3281], ["O", "8g", 0, 0.5, 0.0843]], "relaxed_in": "r²SCAN", "starting_structure": "a calculated one, made by putting other elements into a structure from the Materials Project or the Crystallography Open Database and relaxing it with the learned potential PET-OMat"}, "values": {"mean_charges_e": {"Tl": 0.77, "Pb": 1.47, "Ta": 3.01, "O": -1.29}, "charges_of_unlike_sites_e": {"O1": -1.35, "O2": -1.21, "O3": -1.31}, "mean_basin_volumes_Å3": {"Tl": 27.3, "Pb": 18.8, "Ta": 9.0, "O": 13.2}}, "ground_state": {"method": "r²SCAN", "program": "our DFT code", "energy_above_hull_meV_per_atom": 20, "magnetic_order": "none"}, "run_times": {"this_property": ["Our DFT code, r²SCAN single point with Bader charges (12 atoms, 200 k-points): 22 s on 4 vCPUs (Intel Xeon)."]}}